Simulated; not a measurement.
{"formula": "MgZn2In", "space_group": "Amm2", "property": "Bader charges", "method": {"name": "r²SCAN, with Bader's analysis of the density", "program": "our DFT code", "known_error": "In our tests on over 100 crystals, our DFT code's and VASP's mean charges of an element differed by 0.01 e in the median, and by about 0.3 e at most, in perchlorates, where our DFT code's match a calculation with all the electrons."}, "notes": ["A Bader charge is not an oxidation state: in a salt it's usually smaller, and in an alloy it also counts how the atoms share the space.", "Our own script averages the atoms' charges, and gives any maximum of the density on a bond between two like atoms of a non-metal or metalloid to those atoms.", "Electrons between the atoms, as in an electride, count as an atom's unless the density has a maximum there."], "structure": {"cell": {"a": 4.256, "b": 3.504, "c": 10.16}, "sites": [["Mg", "2a", 0, 0, 0], ["Zn", "2a", 0, 0, 0.2747], ["Zn", "2b", 0.5, 0, 0.4117], ["In", "2b", 0.5, 0, 0.6824]], "relaxed_in": "r²SCAN", "starting_structure": "a calculated one from the Alexandria database"}, "values": {"mean_charges_e": {"Mg": 1.52, "Zn": -0.72, "In": -0.07}, "mean_basin_volumes_Å3": {"Mg": 7.3, "Zn": 22.0, "In": 24.6}}, "ground_state": {"method": "r²SCAN", "program": "our DFT code", "energy_above_hull_meV_per_atom": 99, "magnetic_order": "none"}, "run_times": {"this_property": ["Our DFT code, r²SCAN single point with Bader charges (4 atoms, 3,000 k-points): 59 s on 4 vCPUs (Intel Xeon)."]}}